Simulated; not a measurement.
{"formula": "Mg2SnTa2O8", "space_group": "C2/c", "property": "effective masses", "method": {"name": "r²SCAN without spin–orbit coupling or phonons, as the bare bands' conductivity masses, averaged over each edge's carriers at 300 K", "program": "The DFT code and BoltzTraP2 26.3.1"}, "notes": ["A carrier's mass is the harmonic mean over directions.", "The distance to the next band is the least at one k-point, among the states within 0.1 eV of the edge.", "Spin–orbit coupling on its heavy atoms can change the masses markedly.", "Coordinates of k are in the reciprocal axes of the conventional cell.", "The remaining notes are on the crystal's structure and ground state.", "In a wide-gap oxide of Ti, V, Nb, Ta, Mo or W, the gap in r²SCAN is typically 0 to 15% below the measured edge of absorption, by our tests."], "caution": "Some of these results are doubtful; see the notes after them.", "structure": {"cell": {"a": 20.743, "b": 5.974, "c": 5.256, "beta": 91.94}, "sites": [["Mg", "8f", 0.2303, 0.1411, 0.2442], ["Sn", "4e", 0, 0.1899, 0.25], ["Ta", "8f", 0.1273, 0.3301, 0.7302], ["O", "8f", 0.0694, 0.1166, 0.6172], ["O", "8f", 0.0852, 0.4151, 0.0371], ["O", "8f", 0.1916, 0.3894, 0.4487], ["O", "8f", 0.1964, 0.1459, 0.8789]], "relaxed_in": "r²SCAN", "starting_structure": "a calculated one from the Materials Project"}, "values": {"electron_mass_mₑ": 8.8, "electron_masses_by_direction_mₑ": {"at 31° from the normal to the ab plane": 7.5, "at 17° from [10−1]": 8.5, "along b": 11}, "electron_density_of_states_mass_mₑ": 11, "effective_density_of_conduction_states_at_300_K_per_cm3": 9.6e+20, "conduction_bottom_at": "zone-boundary point k = (0.5, 0.5, −0.5)", "distance_to_the_next_conduction_band_eV": 0.0, "hole_mass_mₑ": 6.1, "hole_masses_by_direction_mₑ": {"at 11° from c": 3.5, "at 11° from the normal to the bc plane": 7.4, "along b": 14}, "hole_density_of_states_mass_mₑ": 7.5, "effective_density_of_valence_states_at_300_K_per_cm3": 5.2e+20, "valence_top_at": "near k = (1, 0.28, 0)", "distance_to_the_next_valence_band_eV": 0.18}, "ground_state": {"method": "r²SCAN", "program": "dft", "energy_above_hull_meV_per_atom": 100, "magnetic_order": "none"}, "notes_on_the_results": {"on_the_method": {"known_error": "We have no test on bands as narrow as its electrons' and holes', whose masses depend strongly on the functional, and whose real carriers often hop as small polarons."}}, "run_times": {"this_property": ["r²SCAN single point with band energies, 5 runs (26 atoms, 36 k-points): from 8 s (bands at 49 k-points) to 28 s (bands at 320 k-points) on 16 vCPUs (AMD EPYC), summing to 91 s.", "BoltzTraP2, band interpolation and Boltzmann transport (26 atoms, 8 bands, 488 irreducible k-points): 4 s on 4 vCPUs (AMD EPYC).", "Together these used 25 vCPU-minutes."]}}